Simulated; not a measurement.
{"formula": "SrMgAu", "space_group": "Pnma", "property": "electric field gradients and quadrupole couplings", "method": {"name": "r²SCAN", "program": "dft", "known_error": "These runs use's own PAW data, which differ from the ground state's."}, "notes": ["The gradients are for atoms at rest. Vzz is the tensor's principal value of largest size. A coupling is the size of eQVzz/h, for the isotope's tabulated quadrupole moment Q (Stone, IAEA, INDC(NDS)-0833, 2021).", "Spin–orbit coupling is left out, which can move the gradients at and beside Au. In our tests it moved some heavy elements' by next to nothing, and Bi's in Bi₂Se₃ by over half."], "caution": "Some of these results are doubtful; see the notes after them.", "values": {"sites": {"Sr": {"Vzz_1e21_V_per_m2": 3.27, "asymmetry": 0.27, "isotope": "87Sr", "quadrupole_coupling_size_MHz": 24.2, "highest_NQR_line_MHz": 4.0}, "Mg": {"Vzz_1e21_V_per_m2": -0.38, "asymmetry": 0.29, "isotope": "25Mg", "quadrupole_coupling_size_MHz": 1.81, "highest_NQR_line_MHz": 0.534}, "Au": {"Vzz_1e21_V_per_m2": 17.6, "asymmetry": 0.89, "Vzz_axis": "at 46° to its shortest bond (to Mg)", "isotope": "197Au", "quadrupole_coupling_size_MHz": 233, "highest_NQR_line_MHz": 131}}}, "structure": {"cell": {"a": 7.726, "b": 4.573, "c": 8.926}, "sites": [["Sr", "4c", 0.0345, 0.25, 0.1768], ["Mg", "4c", 0.1347, 0.25, 0.559], ["Au", "4c", 0.2753, 0.25, 0.8788]], "relaxed_in": "r²SCAN", "starting_structure": "a calculated one from the Materials Cloud three-dimensional crystals database, as copied in the data set Massive Atomic Diversity"}, "ground_state": {"method": "r²SCAN", "program": "dft", "energy_above_hull_meV_per_atom": 0, "magnetic_order": "none"}, "notes_on_the_results": {"notes": ["By Löwdin's projections in the DFT code, Au's d orbitals hold 9.74 electrons, and dxy + dx²−y² − (dxz + dyz)/2 − dz² is +0.01, with z along the axis of Vzz. These counts move charge from anions to cations, so they compare only between sites with like neighbours, and to about 0.03 electron. A positive imbalance makes Vzz more positive, but uneven p orbitals, which aren't counted, often outweigh it.", "The gradient at Au is less sure than the known error says. Those of linear gold(I) were 11 to 38% too small, and those of square-planar gold(III) up to 1.9 mm/s off, most of all where the measured one is near zero.", "At Sr and Mg, a coarser mesh of k-points may change the gradient by up to a quarter, or by 0.04 × 10²¹ V/m² where it is small.", "Where the asymmetry is near 1, Vzz's sign and axis say little."]}, "run_times": {"this_property": ["r²SCAN single point with electric field gradients (12 atoms, 588 k-points): 91 s on 4 vCPUs (Intel Xeon).", "r²SCAN single point with electric field gradients on a coarser k-mesh as a check (12 atoms, 320 k-points): 44 s on 4 vCPUs (Intel Xeon).", "r²SCAN single point (12 atoms, 320 k-points): 13 s on 16 vCPUs (AMD EPYC).", "Together these used 12 vCPU-minutes."]}}